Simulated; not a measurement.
{"formula": "C5H6ClN3O3", "space_group": "P2_1/c", "property": "band gap", "method": {"name": "HSE06, without phonons or spin–orbit coupling, but for the values that name the coupling", "program": "dft", "known_error": ""}, "notes": ["HSE06's band edges were sought on its k-mesh, at points where the ground state's bands lie at or near their edges, and where its own levels pointed to a narrower gap. So a place that symmetry doesn't fix is usually taken from those bands, and is only rough.", "Coordinates of k are in the reciprocal axes of the conventional cell."], "values": {"band_gap_eV": 3.69, "gap_type": "indirect", "valence_top_at": "near k = (0.37, 0.06, 0.24)", "conduction_bottom_at": "Γ", "least_direct_gap_eV": 3.76, "least_direct_gap_at": "Γ", "band_gap_with_spin_orbit_eV": 3.69}, "structure": {"cell": {"a": 4.598, "b": 12.913, "c": 12.419, "beta": 103.71}, "sites": [["C", "4e", 0.0398, 0.1294, 0.3313], ["C", "4e", 0.0928, 0.7304, 0.5186], ["C", "4e", 0.1159, 0.5978, 0.0933], ["C", "4e", 0.1329, 0.2336, 0.3313], ["C", "4e", 0.1789, 0.6684, 0.0158], ["H", "4e", 0.1005, 0.0761, 0.2728], ["H", "4e", 0.1231, 0.1236, 0.9053], ["H", "4e", 0.1386, 0.6705, 0.4639], ["H", "4e", 0.1889, 0.5181, 0.0925], ["H", "4e", 0.3593, 0.219, 0.2112], ["H", "4e", 0.3727, 0.1563, 0.7719], ["O", "4e", 0.2278, 0.5044, 0.4073], ["O", "4e", 0.4631, 0.1231, 0.1165], ["O", "4e", 0.4642, 0.5255, 0.6982], ["N", "4e", 0.0563, 0.2007, 0.9052], ["N", "4e", 0.2918, 0.2302, 0.763], ["N", "4e", 0.4354, 0.5337, 0.3643], ["Cl", "4e", 0.3534, 0.6267, 0.9148]], "relaxed_in": "r²SCAN+rVV10", "starting_structure": "a measured one from the Crystallography Open Database"}, "ground_state": {"method": "r²SCAN+rVV10", "program": "dft", "energy_above_hull_meV_per_atom": 417, "band_gap_eV": 2.86, "magnetic_order": "none"}, "notes_on_the_results": {"notes": ["Spin–orbit coupling doesn't change the gap in r²SCAN on this structure, and so is taken not to change HSE06's.", "The remaining notes are on the crystal's structure and ground state.", "Its volume ends 8% smaller than in the measured structure from which it began. The calculation leaves out thermal and zero-point expansion."]}, "run_times": {"this_property": ["HSE06 single point with band energies (72 atoms, 20 k-points, bands at 7 k-points): 82 s on 32 vCPUs (Intel Xeon).", "r²SCAN single point, 2 runs (72 atoms): 5 s (20 k-points) and 37 s (56 k-points) on 16 vCPUs.", "r²SCAN single point with band energies, 2 runs (72 atoms, 20 k-points): 21 s (bands at 15 k-points) and 44 s (bands at 69 k-points) on 16 vCPUs (Intel Xeon).", "r²SCAN+SOC single point with band energies (72 atoms, 20 k-points, with a search for the band edges over many further k-points): 1.7 min on 16 vCPUs (Intel Xeon).", "Together these used 1.7 vCPU-hours.", "Of these, the runs added for a study of the band edges with spin–orbit coupling (methods run: r²SCAN, r²SCAN+SOC) used 56 vCPU-minutes.", "A calculation may also rest on runs that weren't added for it."]}}